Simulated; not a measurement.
{"formula": "Au3Bi2Sb2", "space_group": "C2/m", "property": "plasma frequency and Fermi velocity", "method": {"name": "r²SCAN+rVV10", "program": "The DFT code and BoltzTraP2 26.3.1", "known_error": "In our tests on 28 metals, its plasma frequencies missed the measured ones by 13% in the median and were mostly too high, most of all in the magnets Fe and FeSn, at 1.7 and 2.6 times the measured."}, "notes": ["BoltzTraP2 interpolated the bands from 2269 irreducible k-points. The sums over the Fermi surface are at 300 K, without spin–orbit coupling. The plasma frequency is Drude's, unscreened. All electrons are taken to have one mean free path λ, which isn't calculated. Correlations that make electrons heavier are left out."], "values": {"plasma_frequency_eV": 5.78, "rms_fermi_velocity_1e5_m_per_s": 9.29, "resistivity_times_mean_free_path_1e-16_ohm_m2": 14.5, "lowest_plasma_frequency_eV": 4.25, "highest_plasma_frequency_eV": 7.0, "resistivity_times_mean_free_path_along_best_axis_1e-16_ohm_m2": 10.7, "resistivity_times_mean_free_path_along_worst_axis_1e-16_ohm_m2": 23.4}, "structure": {"cell": {"a": 13.674, "b": 4.351, "c": 6.075, "beta": 91.13}, "sites": [["Au", "2a", 0, 0, 0], ["Au", "4i", 0.1764, 0, 0.7427], ["Bi", "4i", 0.1913, 0, 0.2587], ["Sb", "4i", 0.454, 0, 0.2794]], "relaxed_in": "r²SCAN+rVV10", "starting_structure": "a calculated one from the Alexandria database"}, "ground_state": {"method": "r²SCAN+rVV10", "program": "dft", "energy_above_hull_meV_per_atom": 46, "magnetic_order": "none"}, "notes_on_the_results": {"notes": ["The plasma frequency is 7.00 eV at 3° from the normal to the ab plane, 5.74 along b and 4.25 at 3° from a, with a root mean square of 5.78. On their own k-mesh, these sums have 0.38 states per eV and atom at the Fermi level.", "The resistivity times λ is 10.7 × 10⁻¹⁶ Ω m² at 3° from the normal to the ab plane, 14.3 along b and 23.4 at 3° from a, with a harmonic mean of 14.5."]}, "run_times": {"this_property": ["r²SCAN+rVV10 single point with band energies, 8 runs (7 atoms, 270 k-points): from 11 s (bands at 124 k-points) to 24 s (bands at 1,134 k-points) on 16 vCPUs (AMD EPYC), summing to 2.3 min.", "BoltzTraP2, band interpolation and Boltzmann transport, 4 runs (7 atoms): from 15 s (5 bands, 124 irreducible k-points) to 47 s (6 bands, 2,269 irreducible k-points) on 4 vCPUs (AMD EPYC), summing to 98 s.", "Together these used 43 vCPU-minutes."]}}